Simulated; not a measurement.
{"formula": "TaV2Ga", "space_group": "P4/mmm", "property": "relaxed structure and formation energy", "method": {"name": "r²SCAN", "program": "dft", "known_error": "On magnetic metals in our tests, it missed measured formation enthalpies by 0.08 eV per atom and volumes by 2% on average. Its competing phases and elements may have used any of our builds. Put on one zero, their energies agreed within 0.13 meV per atom in nine of ten, but about one magnetic run in fifty ended in another state."}, "notes": ["A learned potential took the relaxation's first steps, and DFT finished it. No distortion of lower symmetry was looked for, except any that an order of spins or orbitals brings, so the crystal may be unstable against one.", "The values with spin–orbit coupling rest on a further run, with no atom moved and the spins started along c. All the others leave it out.", "The hull is built from a list of measured and predicted phases of these elements, in the same method. Most of those were relaxed by a learned potential and then loosely by DFT, which in a few left the potential's cell as it was.", "In our tests the cohesive energies of 22 transition metals missed by 0.4 eV per atom on average, and a compound carries its elements' errors in proportion.", "The states at the Fermi level are averaged over about 0.1 eV.", "The formation energy is relative to bcc Ta, bcc V and α-Ga.", "Our list of phases has no other structure of this formula, so none was compared.", "r²SCAN can give a metal moments that are too large, or that the real one lacks, and can choose the wrong order.", "r²SCAN's large moments on V made several metals' volumes over 5% too large in our tests."], "structure": {"cell": {"a": 3.208, "c": 5.915}, "sites": [["Ta", "1a", 0, 0, 0], ["V", "2h", 0.5, 0.5, 0.2529], ["Ga", "1b", 0, 0, 0.5]], "relaxed_in": "r²SCAN", "before_relaxation": {"source": "a calculated one from the Alexandria database", "space_group": "P4/mmm", "cell": {"a": 3.224, "c": 5.782}, "sites": [["Ta", "1a", 0, 0, 0], ["V", "2h", 0.5, 0.5, 0.2584], ["Ga", "1b", 0, 0, 0.5]]}}, "values": {"formation_energy_eV_per_atom": -0.219, "energy_above_hull_meV_per_atom": 59, "cohesive_energy_eV_per_atom": 5.25, "band_gap_eV": 0.0, "states_at_fermi_level_per_eV_per_atom": 0.5, "unenhanced_sommerfeld_coefficient_mJ_per_K2_per_mol_of_atoms": 1.19, "density_g_per_cm3": 9.62, "volume_Å3_per_atom": 15.22, "magnetic_order": "antiferromagnetic", "kind_of_order_is_decided_in_this_method": true, "net_moment_μB_per_formula_unit": 0.0, "formation_energy_with_spin_orbit_eV_per_atom": -0.221, "band_gap_with_spin_orbit_eV": 0.0, "states_at_fermi_level_with_spin_orbit_per_eV_per_atom": 0.52, "dimensions_of_bonding": 3, "is_polar": false, "nearest_neighbours_Å": {"V–Ga": 2.7, "Ta–V": 2.72}, "neighbours": {"Ta": "8 V at 2.72 Å, 2 Ga at 2.96 Å and 4 Ta at 3.21 Å", "V": "4 Ga at 2.70 Å, 4 Ta at 2.72 Å and 6 V (1 at 2.92, 1 at 2.99 and 4 at 3.21 Å)", "Ga": "8 V at 2.70 Å and 2 Ta at 2.96 Å"}, "shortest_distances_of_other_pairs_Å": {"Ga–Ga": 3.21}, "lowest_mixture_of_other_formulas": [{"formula": "V3Ga", "space_group": "Fm-3m", "share_of_atoms": 0.5, "formation_energy_eV_per_atom": -0.278, "structure_is_from": "our own calculations"}, {"formula": "Ta3Ga2", "space_group": "P4/mbm", "share_of_atoms": 0.312, "formation_energy_eV_per_atom": -0.364, "structure_is_from": "the Materials Project"}, {"formula": "TaV2", "space_group": "P6_3/mmc", "share_of_atoms": 0.188, "formation_energy_eV_per_atom": -0.136, "structure_is_by_analogy": true}], "energy_above_that_mixture_meV_per_atom": 59}, "notes_on_the_results": {"notes": ["The TaV₂ in the mixture lies 15 meV per atom below a measured form, which is in space group Fd-3m (COD 1527465)."]}, "run_times": {"relaxation_and_ground_state": ["The learned potential PET-OMat, first guess at the structure, which DFT may not use (4 atoms): 8 s on 4 vCPUs (AMD EPYC).", "r²SCAN single point, 22 runs: from 4 s (4 atoms, 150 k-points, spin-polarised) to 48 s (8 atoms, 256 k-points, spin-polarised, light settings) on 4 vCPUs, summing to 6.0 min.", "r²SCAN relaxation, 2 runs (4 atoms): 8 s (640 k-points, 6 steps) and 19 s (576 k-points, spin-polarised, 9 steps) on 4 vCPUs (AMD EPYC).", "r²SCAN relaxation, 3 runs: from 8 s (4 atoms, 3,584 k-points, 7 steps) to 17 s (4 atoms, 3,584 k-points, spin-polarised, 5 steps) on 16 vCPUs (AMD EPYC), summing to 35 s.", "r²SCAN single point with band energies (8 atoms, 720 k-points, bands at 165 k-points, spin-polarised): 12 s on 16 vCPUs (AMD EPYC).", "r²SCAN single point with density of states (8 atoms, 245 k-points, 1,960-point k-mesh for the density of states, spin-polarised): 15 s on 16 vCPUs (Intel Xeon).", "r²SCAN+SOC single point with density of states (8 atoms, 245 k-points, 1,960-point k-mesh for the density of states): 23 s on 16 vCPUs (AMD EPYC).", "Together these used 49 vCPU-minutes."]}}